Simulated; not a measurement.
{"formula": "FeV(PO4)2(OH)2", "space_group": "P-1", "property": "effective masses", "method": {"name": "r²SCAN+U without spin–orbit coupling or phonons, as the bare bands' conductivity masses, averaged over each edge's carriers at 300 K", "program": "The DFT code and BoltzTraP2 26.3.1"}, "notes": ["A carrier's mass is the harmonic mean over directions.", "The distance to the next band is the least at one k-point, among the states within 0.1 eV of the edge.", "The moments are held in their order, which a real crystal may have lost at 300 K. Another order, even of nearly the same energy, can halve or double a heavy mass.", "These masses can depend strongly on the U, and with the same U two codes differed by a quarter in one of our tests. Real carriers in such a crystal may hop as small polarons, which are left out.", "The remaining notes are on the crystal's structure and ground state.", "In our tests on oxides, the gap in r²SCAN with a U missed measured ones by 0.5 eV on average, and was about as often too wide as too narrow.", "r²SCAN+U can choose the wrong magnetic order, or give one to a crystal that really has none."], "caution": "Some of these results are doubtful; see the notes after them.", "values": {"electron_mass_mₑ": 3.1, "electron_masses_by_direction_mₑ": {"along a": 1.2, "at 23° from [011]": 16, "at 12° from [01−1]": 21}, "electron_density_of_states_mass_mₑ": 5.0, "effective_density_of_conduction_states_at_300_K_per_cm3": 2.8e+20, "distance_to_the_next_conduction_band_of_its_spin_eV": 0.01, "hole_mass_mₑ": 5.0, "hole_masses_by_direction_mₑ": {"at 19° from [011]": 3.2, "at 14° from the normal to the bc plane": 5.3, "at 14° from [01−1]": 10}, "hole_density_of_states_mass_mₑ": 6.5, "effective_density_of_valence_states_at_300_K_per_cm3": 4.2e+20, "distance_to_the_next_valence_band_of_its_spin_eV": 0.0}, "structure": {"cell": {"a": 5.022, "b": 5.117, "c": 7.192, "alpha": 109.74, "beta": 107.94, "gamma": 93.28}, "sites": [["Fe", "1a", 0, 0, 0], ["V", "1f", 0.5, 0, 0.5], ["H", "2i", 0.4682, 0.844, 0.7783], ["P", "2i", 0.1364, 0.3865, 0.7503], ["O", "2i", 0.1561, 0.704, 0.8169], ["O", "2i", 0.1672, 0.7646, 0.4138], ["O", "2i", 0.1879, 0.2822, 0.9297], ["O", "2i", 0.3463, 0.3056, 0.633], ["O", "2i", 0.3724, 0.0706, 0.2475]], "relaxed_in": "r²SCAN+U (U = 2.5 eV on Fe and 1 eV on V)", "starting_structure": "a calculated one from the Alexandria database"}, "ground_state": {"method": "r²SCAN+U", "program": "dft", "energy_above_hull_meV_per_atom": 33, "magnetic_order": "antiferromagnetic"}, "notes_on_the_results": {"notes": ["The magnetic cell is twice as large as the crystal's primitive cell. That folds the bands, so the next band can be the same one, brought from another wavevector."], "on_the_method": {"known_error": "We have no test on magnets or on bands as narrow as its electrons' and holes', whose masses depend strongly on the functional and the U, and whose real carriers often hop as small polarons."}}, "run_times": {"this_property": ["r²SCAN+U single point with band energies, 5 runs (32 atoms, 140 k-points, spin-polarised): from 82 s (bands at 91 k-points) to 2.1 min (bands at 320 k-points) on 16 vCPUs (Intel Xeon), summing to 8.2 min.", "BoltzTraP2, band interpolation and Boltzmann transport (32 atoms, 24 bands, 613 irreducible k-points): 11 s on 4 vCPUs (AMD EPYC).", "Together these used 2.2 vCPU-hours."]}}